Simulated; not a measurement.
{"formula": "Bi2S3", "space_group": "Pnma", "property": "orbital make-up of the electronic states", "method": {"name": "r²SCAN+rVV10, with Löwdin's projections of the states", "program": "our DFT code", "known_error": "In our tests on 61 crystals, our DFT code and VASP agreed within 0.05 eV on a centre and 1 point on a share nine times in ten, but another choice of orbitals often changes a share by 10 to 60% of itself, and typically moves a centre by 0.1 eV, or by 0.3 for an early metal's d and 0.7 for a metal's p."}, "notes": ["Our DFT code projects the states on free atoms' orbitals, made orthogonal by Löwdin's method, and our own script averages over energy, so counts and shares are approximate.", "A shell's centre is the mean energy of the middle 80% of its filled states, over all its element's atoms, and its marks are the means around their 10% and 90% points. Its count includes its share of the bonds, so a formally empty shell has one too.", "Energies are from the valence-band top, and states are counted down to −17 eV. A shell may have gaps between its marks, so its centre is a mean and needn't be a level. Weight in a distant band can pull a mark far out, and the centre too.", "The shares of the highest filled and the lowest empty state are means over any states that are degenerate with them. Those within 0.3 eV can differ, since a flatter band nearby can outweigh that state.", "The rest of the states lies in shells that aren't named, such as most elements' outer s, or in no orbital, as between the atoms.", "These states are calculated without spin–orbit coupling, which would split Bi 6p.", "The remaining notes are on the crystal's structure and ground state.", "Without spin–orbit coupling, the gap in r²SCAN+rVV10 of a compound of Pb, Bi or Po can be far wider than the real one, as it is in PbTe and Bi₂Te₃.", "With spin–orbit coupling a gap in r²SCAN+rVV10 is usually too narrow, so it needn't be nearer the real one than the gap without."], "caution": "The crystal's structure or ground state is in some doubt; see the notes after the results.", "structure": {"cell": {"a": 11.361, "b": 3.987, "c": 11.076}, "sites": [["Bi", "4c", 0.0132, 0.25, 0.1742], ["Bi", "4c", 0.3393, 0.25, 0.9672], ["S", "4c", 0.0491, 0.25, 0.6286], ["S", "4c", 0.2141, 0.25, 0.3067], ["S", "4c", 0.3784, 0.25, 0.5573]], "relaxed_in": "r²SCAN+rVV10", "starting_structure": "a measured one from the Crystallography Open Database"}, "values": {"filled_shells": {"Bi 6s": {"electrons_per_atom": 1.9, "centre_eV": -9.83, "lower_mark_eV": -13.4, "upper_mark_eV": -3.2}, "Bi 6p": {"electrons_per_atom": 2.2, "centre_eV": null, "lower_mark_eV": null, "upper_mark_eV": -1.5}, "S 3p": {"electrons_per_atom": 4.7, "centre_eV": -2.04, "lower_mark_eV": -5.0, "upper_mark_eV": -0.5}}, "shares_within_0.3_eV_of_the_valence_band_top_percent": {"S 3p": 85, "Bi 6s": 8, "Bi 6p": 5, "the rest": 2}, "shares_within_0.3_eV_of_the_conduction_band_bottom_percent": {"Bi 6p": 65, "S 3p": 16, "Bi 6s": 1, "the rest": 17}, "shares_of_the_highest_filled_state_percent": {"S 3p": 85, "Bi 6s": 9, "Bi 6p": 4, "the rest": 2}, "shares_of_the_lowest_empty_state_percent": {"Bi 6p": 68, "S 3p": 12, "the rest": 20}}, "ground_state": {"method": "r²SCAN+rVV10", "program": "our DFT code", "energy_above_hull_meV_per_atom": 0, "magnetic_order": "none"}, "notes_on_the_results": {"notes": ["Part of Bi 6p lies far down, among the s bands, which pull its lower mark down to −12.0 eV, and can pull its centre too, which comes out at −4.01 eV, so neither is given as a value.", "The remaining notes are on the crystal's structure and ground state.", "Only estimates put some other structures of this formula higher, so one may still be lower. They rest partly on a stored DFT result in ABINIT's r²SCAN, shifted by a fit to the scale of our DFT code's r²SCAN+rVV10, and partly on a structure that a learned potential relaxed, and DFT didn't."]}, "run_times": {"this_property": ["Our DFT code, r²SCAN+rVV10 single point with density of states (20 atoms, 63 k-points, 350-point k-mesh for the density of states): 65 s on 16 vCPUs (AMD EPYC)."]}}